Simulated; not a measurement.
{"capacitor": "A film of wurtzite AlN (0001), 8 cation planes thick, at the polar bulk's lattice, between Cu(111) electrodes", "model": "It's a periodic stack at 0 K, which starts as one domain with abrupt, coherent interfaces, though the search may move their outermost anions. One slab of the electrode joins the film's top to the next image's bottom, which shorts the capacitor. The cell's area is 74.9 Å², each plane has 9 of the film's cations, and the electrodes are strained onto it. Unless a change is named, the film starts stoichiometric, in whole bilayers. Polarisation is counted from the flat, layered form's, so it points to the metal-polar face.", "method": "Plane-wave PAW DFT in VASP 6.6.1 at 520 eV, with 2 irreducible k-points, Gaussian smearing of 0.15 eV and no spin. For each face the learned potential PET-MAD proposed structures, from a basin-hopping search of the registry and the outermost atoms' places, at one orientation of the electrode. The whole stack's atoms and its third cell vector were then relaxed in r²SCAN+rVV10, with PET-MAD proposing the steps. Every other method is a single point on that structure. A barrier is the distance from the Fermi level to the film's band edge, extrapolated to its outermost cations along the straight line of the electrostatic potential at its middle's atoms, whose slope is the field. In a polar (001) fluorite that line is fitted with a tail from each face, which falls to 31% a plane, so its field is the one that the middle would have without the faces' distortions. r²SCAN+rVV10's edges are those of a crystal that repeats the film's middle, on a Γ-centred mesh and without spin–orbit coupling. Each other method's edges are those, moved by its difference from r²SCAN+rVV10 in the bulk. r²SCAN+rVV10, PBEsol, LDA and RPBE, whose gaps are too small, are each self-consistent in the whole stack. The values with HSE06's edges keep r²SCAN+rVV10's potential and Fermi level in the stack. The polarisation is the Berry phase of the crystal that repeats the middle, and the displacement field adds the electrons' response to the film's field, by PBEsol's optical permittivity. A layer's offset is null where it lacks a fifth or more of the bulk's anions. A contact is a pair within 1.2 times the sum of its covalent radii, and isn't a bond where anions lie between two metals.", "known_errors": "These ideal interfaces miss our marks against measured ones, which are rough, oxidised and full of defects. Our 52 barriers with HSE06's edges are a mean of 0.6 eV (28%) off, counting three that we couldn't calculate as wholly wrong, and their changes between electrodes 0.47 eV (94%), with 71% of signs right. In GaN the Fermi level always came out too near the valence band, by up to 1.2 eV. In our own tests, HSE06 in the whole stack differed from its edges alone by a mean of 0.15 eV, and by up to 0.7 (25%). An electrode twice as thick moved two stacks' barriers by up to 0.07 eV (3%), and Quantum ESPRESSO matched VASP's PBEsol barriers to a mean of 0.01 eV (under 1%). The barriers' changes on switching also miss our mark. Eight are a mean of 0.7 eV (130%) from measured ones, which is worse than guessing no change. SrRuO₃'s screening length on BaTiO₃ is 2.1 and 3.4 times two measured ones. An electrode twice as thick moved two stacks' changes by 0.05 eV (14 and 10%). Faces of nearly the same energy can have very different barriers, and the search can miss a lower one. Between HfO₂, Hf₀.₅Zr₀.₅O₂ and ZrO₂ on one electrode, beyond the usual shift between those films, 30% of the barriers differed by over 0.25 eV (14% of their mean), and the worst by 2.5 eV, which can reverse the change on switching. So such a difference may come from the face that was found, and not from the film or electrode.", "numerical_checks": "The relaxation took 9 DFT points, and left a largest force of 0.016 eV/Å. A single point with spin ended with no moment over 0.05 µB. A finer k-mesh moves PBEsol's barriers by up to 0.021 eV (0.5% of its gap), and the voltage across the film from -0.373 to -0.397 V (by 6%).", "the_film's_bulk": {"lattice": "stress-free", "atoms_in_its_cell": 4, "that_cell's_r²SCAN+rVV10_edges_A": [3.101, 3.101, 4.968], "angles_deg": [90.0, 90.0, 120.0], "gaps_eV": {"r²SCAN+rVV10": 4.93, "PBEsol": 4.22, "LDA": 4.32, "RPBE": 4.34, "TASK": 6.01, "HSE06": 5.67}, "the_polar_phase's_r²SCAN+rVV10_polarisation_across_the_film_uC_per_cm2": 135.2, "its_PBEsol_optical_permittivity": 4.7}, "the_electrodes": {"crystal": "fcc Cu", "face": "Cu(111)", "r²SCAN+rVV10_bulk_a_b_c_A": [3.569, 3.569, 3.569], "principal_strains_to_fit_the_film_percent": [2.2, 2.2], "atomic_planes": 5, "atoms_in_its_first_plane": {"Cu": 13}}, "on_switching": {"about": "The downward state is the upward one inverted. Each polarity has its own lowest interfaces, so these include any change in their bonding or registry, which a real electrode may not follow. The effective screening length is ε₀ times the barrier's change over the displacement field's, and is negative where that bonding outweighs the imperfect screening.", "either_electrode": {"electron_barrier_with_the_polarisation_pointing_away_less_towards_it_eV": {"r²SCAN+rVV10": 0.39, "PBEsol": 0.37, "LDA": 0.41, "RPBE": 0.36, "the_methods_agree_in_sign": "yes", "PBEsol_on_a_finer_k-mesh": 0.4}, "r²SCAN+rVV10_effective_screening_length_A": 0.013}}, "polarised_upwards": {"outcome": "It stays polar, with 99% of the bulk's polarisation across its middle.", "between_the_outermost_cation_planes_A": 17.42, "barriers_at_the_bottom_and_top_eV": {"HSE06's edges on r²SCAN+rVV10's line-up": {"for_electrons": [3.29, 2.89], "for_holes": [2.38, 2.77]}, "r²SCAN+rVV10": {"for_electrons": [3.19, 2.8], "for_holes": [1.73, 2.12]}, "PBEsol": {"for_electrons": [2.69, 2.32], "for_holes": [1.52, 1.89]}, "LDA": {"for_electrons": [2.81, 2.4], "for_holes": [1.5, 1.91]}, "RPBE": {"for_electrons": [2.75, 2.4], "for_holes": [1.58, 1.93]}, "PBEsol_on_a_finer_k-mesh": {"for_electrons": [2.69, 2.3], "for_holes": [1.52, 1.91]}}, "upward_field_in_the_film_MV_per_cm": {"r²SCAN+rVV10": -2.2, "PBEsol": -2.1, "LDA": -2.4, "RPBE": -2.1}, "r²SCAN+rVV10_in_the_middle": {"upward_polarisation_of_its_structure_at_no_field_uC_per_cm2": 134.1, "upward_displacement_field_uC_per_cm2": 133.1, "strain_across_the_film_percent": -0.1}, "r²SCAN+rVV10_cation_planes_from_the_bottom": {"height_A": [0.0, 2.48, 4.96, 7.44, 9.92, 12.41, 14.89, 17.42], "cations'_offset_above_their_layer's_anions_A": [0.57, 0.58, 0.58, 0.58, 0.58, 0.58, 0.58, 0.62], "that_offset_in_the_bulk_A": [0.59, 0.59, 0.59, 0.59, 0.59, 0.59, 0.59, 0.59], "states_at_the_Fermi_level_per_eV_and_cation": [0.0023, 0.00058, 6.2e-05, 1.4e-05, 6e-05, 0.00055, 0.005, 0.018], "cations'_mean_Bader_charge_e": [2.41, 2.41, 2.41, 2.41, 2.41, 2.41, 2.41, 2.27]}, "r²SCAN+rVV10_interfaces": {"bottom": {"outermost_cations_to_the_electrode's_first_plane_A": 2.47, "that_plane's_buckling_A": 0.2, "outermost_non-metals'_heights_beyond_those_cations_A": {"N": [0.49, 0.51, 0.51, 0.56, 0.58, 0.61, 0.62, 0.62, 0.63]}, "contacts_from_the_film_to_the_electrode": [{"pair": "N–Cu", "per_nm2": 16.0, "shortest_and_mean_A": [1.97, 2.11]}, {"pair": "Al–Cu", "per_nm2": 24.0, "shortest_and_mean_A": [2.62, 2.82]}], "Bader_charge_of_the_electrode's_nearer_half_e_per_nm2": 3.43, "outermost_non-metals'_mean_Bader_charges_e": {"N": -2.13}, "search": "Of 192 structures relaxed on PET-MAD, no other was distinct and low enough to try in DFT."}, "top": {"outermost_cations_to_the_electrode's_first_plane_A": 2.33, "that_plane's_buckling_A": 0.19, "outermost_non-metals'_heights_beyond_those_cations_A": {"N": [-0.63, -0.63, -0.63, -0.63, -0.62, -0.62, -0.62, -0.62, -0.61]}, "contacts_from_the_film_to_the_electrode": [{"pair": "Al–Cu", "per_nm2": 26.7, "shortest_and_mean_A": [2.49, 2.72]}], "Bader_charge_of_the_electrode's_nearer_half_e_per_nm2": -5.14, "outermost_non-metals'_mean_Bader_charges_e": {"N": -2.4}, "search": "Of 192 structures relaxed on PET-MAD, no other was distinct and low enough to try in DFT."}}, "r²SCAN+rVV10_structure": {"formula": "Al72N72Cu65", "cell_A": [[9.302, 0.0, 0.0], [-4.651, 8.056, 0.0], [2.126, 2.991, 30.333]], "only_these_atoms_are_printed": "those from 0.7 Å inside the outermost cations' planes to 3.7 Å outside", "atoms_x_y_z_A": "Cu 9.30 0.00 -2.63; Cu -2.77 6.29 -2.50; Cu 2.35 0.80 -2.47; Cu 2.12 7.34 -2.47; Cu 4.16 5.67 -2.47; Cu 7.50 1.68 -2.46; Cu 0.65 2.56 -2.46; Cu 3.26 3.27 -2.45; Cu 5.89 3.71 -2.45; Cu 4.91 1.23 -2.44; Cu -0.44 6.87 -2.43; Cu -1.00 4.34 -2.43; Cu 1.48 5.03 -2.42; N 0.07 3.70 -0.63; N -1.48 6.39 -0.62; N 1.63 6.39 -0.62; N 4.72 6.39 -0.61; N 1.63 1.02 -0.58; N 7.82 1.03 -0.56; N 3.17 3.71 -0.51; N 6.27 3.71 -0.51; N 4.73 1.02 -0.49; Al 0.07 5.50 -0.03; Al 0.07 0.13 -0.01; Al -1.48 2.81 0.00; Al -3.04 5.49 0.00; Al 3.18 0.13 0.00; Al 1.63 2.81 0.00; Al 3.17 5.50 0.00; Al 6.27 0.13 0.01; Al 4.72 2.81 0.02; N 0.07 0.13 16.79; N -1.49 2.82 16.79; N -3.03 5.49 16.79; N 3.17 0.13 16.79; N 6.28 0.13 16.79; N 4.72 2.80 16.79; N 1.61 2.81 16.80; N 0.07 5.51 16.80; N 3.18 5.49 16.80; Al 3.17 3.69 17.40; Al 0.05 3.72 17.41; Al 1.64 6.40 17.41; Al 4.72 1.01 17.42; Al 7.83 1.03 17.42; Al 6.26 3.70 17.42; Al 4.74 6.39 17.42; Al 1.61 1.02 17.43; Al -1.49 6.40 17.43; Cu 7.49 2.87 19.66; Cu 6.72 0.39 19.70; Cu 4.96 2.31 19.70; Cu -2.91 7.23 19.70; Cu -0.05 1.01 19.71; Cu 5.68 4.78 19.73; Cu -0.41 7.83 19.73; Cu -1.10 5.34 19.75; Cu 2.48 1.67 19.76; Cu 3.86 6.60 19.79; Cu 0.69 3.49 19.82; Cu 3.17 4.15 19.85; Cu 1.38 5.96 19.85"}}, "run_times": ["r²SCAN+rVV10 relaxation of the film's bulk crystal in VASP (4 atoms): 126 s on 32 vCPUs (AMD EPYC).", "r²SCAN+rVV10, PBEsol, LDA, RPBE, TASK band edges of the film's bulk crystal in VASP (4 atoms): 22 s on 32 vCPUs (AMD EPYC).", "HSE06 band edges of the film's bulk crystal in VASP (4 atoms): 49 s on 32 vCPUs (AMD EPYC).", "r²SCAN+rVV10 Berry phases and PBEsol optical permittivity of the film's bulk crystal in VASP (4 atoms): 206 s on 32 vCPUs (Intel Xeon).", "r²SCAN+rVV10 relaxation of an electrode's bulk crystal in VASP (4 atoms): 247 s on 16 vCPUs (AMD EPYC).", "search for an interface's structure with the learned potential PET-MAD, 2 runs (137 atoms): 485 to 880 s each on 32 vCPUs (AMD EPYC).", "first relaxation of a capacitor with the learned potential PET-MAD (209 atoms): 22 s on 8 vCPUs (AMD EPYC).", "r²SCAN+rVV10 relaxation of a capacitor in VASP, with steps from PET-MAD, 2 runs (209 atoms): 3,769 to 5,534 s each on 32 vCPUs (AMD EPYC, Intel Xeon).", "r²SCAN+rVV10 single point of a capacitor in VASP, with Bader charges by critic2 (209 atoms): 1,643 s on 32 vCPUs (AMD EPYC).", "PBEsol, LDA, RPBE single points of a capacitor in VASP (209 atoms): 1,142 s on 32 vCPUs (Intel Xeon).", "PBEsol single point of a capacitor in VASP (209 atoms): 1,599 s on 32 vCPUs (AMD EPYC).", "r²SCAN+rVV10 single point of a capacitor with spin in VASP (209 atoms): 9,166 s on 32 vCPUs (AMD EPYC).", "single points of a capacitor in VASP, with no result: 2,455 s on 32 vCPUs (Intel Xeon).", "r²SCAN+rVV10 band edges and Berry phase of a crystal that repeats the film's middle in VASP (4 atoms): 38 s on 32 vCPUs (AMD EPYC)."]}